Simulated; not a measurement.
{"formula": "Ga3AlN4", "space_group": "P-43m", "property": "point defect", "of": {"defect": "Al on Ga's site"}, "method": {"name": "HSE06 supercell at one k-point, with the atoms held where r²SCAN left them after a search in PBEsol, and corrected for its size", "program": "VASP 6.6.1, with our DFT code for the band gap and the permittivities, and pydefect 0.10.1 for the correction", "known_error": "This sort of defect wasn't checked systematically, but donors' levels deeper than 0.1 eV were 0.3 eV from measured ones on average, and anion vacancies' 0.5 eV."}, "notes": ["VASP then ran HSE06 on one of the defect's structures and on the perfect cell, with the atoms held. Those are the states that were stable in r²SCAN or might become so, and the hybrid hasn't tested any other charge. The valence-band top is the perfect cell's highest level, moved by r²SCAN's step from its k-point to the true top, and the gap of 3.6 eV is HSE06's by our DFT code.", "An electron that might trap itself beside it wasn't sought. Only the nearest neighbours are listed, so longer bonds may be left out.", "The remaining notes are on the crystal's structure and ground state.", "The gap in r²SCAN is typically 20 to 30% too narrow, by our tests."], "caution": "Some of these results are doubtful; see the notes after them.", "structure": {"cell": {"a": 4.466}, "sites": [["Ga", "3c", 0, 0.5, 0.5], ["Al", "1a", 0, 0, 0], ["N", "4e", 0.2447, 0.2447, 0.2447]], "relaxed_in": "r²SCAN", "starting_structure": "a calculated one from the Open Quantum Materials Database"}, "values": {"host_band_gap_eV": 3.63, "stable_charges": [0], "transition_levels": []}, "ground_state": {"method": "r²SCAN", "program": "our DFT code", "energy_above_hull_meV_per_atom": 12, "magnetic_order": "none"}, "notes_on_the_results": {"notes": ["Charges from +2 to −2 were calculated, in a supercell of 72 atoms whose images lie 10.0 Å apart. There, at one mean-value k-point, away from Γ, VASP relaxed 13 defect structures with PBEsol, and then, with r²SCAN, the best at each charge that the defect held. A relaxation stops, often at its first step in the second functional, once it is predicted to gain under 4 meV more in the first or 8 meV in the second, and that gain is counted. One that runs out of steps may have up to 50 meV left. The size correction (after Kumagai and Oba) uses a static permittivity of 9.4.", "The defect is neutral at every Fermi level, with no level found in the gap. No positive state was found to be stable in the gap. No negative state was found to be stable in the gap.", "Counting from the valence-band top, the study from r²SCAN's energies, in the same gap, has no level in the gap.", "At a charge of 0, it has 4 N at 1.88 Å, where Ga had 4 N at 1.95 Å.", "HSE06 often makes so wide a gap too narrow, by a few tenths of an eV or, in the widest, by over 2 eV, so levels may lie further from one edge or both than is given, and one just inside the true gap may be missed.", "The remaining notes are on the crystal's structure and ground state.", "Another structure of this formula, one from the Materials Project in space group Pm, lies 8 meV per atom below the crystal."]}, "run_times": {"this_property": ["Our DFT code, r²SCAN single point (8 atoms, 5×5×5 k-mesh): 5 s on 4 vCPUs (AMD EPYC).", "Our DFT code, HSE06 single point (8 atoms, 5×5×5 k-mesh): 6 s on 16 vCPUs (AMD EPYC).", "Our DFT code, r²SCAN single point with band energies (8 atoms, 256 k-points, bands at 4 k-points): 6 s on 4 vCPUs (AMD EPYC).", "Our DFT code, r²SCAN DFPT Γ-point phonons, permittivity and Born charges with their ground state (8 atoms, 256 k-points, further k-points of its own for the field's response): 11 s on 16 vCPUs (AMD EPYC).", "pydefect, finite-size charge corrections, 14 runs: 2 s each on 4 vCPUs (AMD EPYC), summing to 28 s.", "Its runs, timed or not, include those on the perfect crystal, and the semilocal search for the defect's structures."]}}